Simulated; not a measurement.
{"formula": "As6O13", "space_group": "P2_1/m", "property": "relaxed structure and formation energy", "method": {"name": "r²SCAN", "program": "dft", "known_error": "On oxides and halides in our tests, it missed measured formation enthalpies by 0.07 eV per atom and volumes by 1% on average. Its competing phases and elements may have used any of our builds. Put on one zero, their energies agreed within 0.13 meV per atom in nine of ten, but about one magnetic run in fifty ended in another state."}, "notes": ["A learned potential took the relaxation's first steps, and DFT finished it. No distortion of lower symmetry was looked for, except any that an order of spins or orbitals brings, so the crystal may be unstable against one.", "The hull is built from a list of measured and predicted phases of these elements, in the same method. Most of those were relaxed by a learned potential and then loosely by DFT, which in a few left the potential's cell as it was.", "A label such as As1 counts that element's sites, in the structure's order.", "Our list of phases has no other structure of this formula, so none was compared.", "The gap in r²SCAN is typically 20 to 30% too narrow, by our tests."], "structure": {"cell": {"a": 6.753, "b": 6.787, "c": 9.42, "beta": 91.31}, "sites": [["As", "2a", 0, 0, 0], ["As", "2b", 0.5, 0, 0], ["As", "2c", 0, 0, 0.5], ["As", "2e", 0.2259, 0.25, 0.2766], ["As", "2e", 0.2496, 0.25, 0.7441], ["As", "2e", 0.734, 0.25, 0.7452], ["O", "2e", 0.0162, 0.25, 0.4195], ["O", "2e", 0.0439, 0.25, 0.1382], ["O", "2e", 0.4923, 0.25, 0.6767], ["O", "2e", 0.5069, 0.25, 0.0712], ["O", "2e", 0.9899, 0.25, 0.8321], ["O", "4f", 0.1877, 0.0509, 0.6278], ["O", "4f", 0.1959, 0.5523, 0.3731], ["O", "4f", 0.2883, 0.0562, 0.8815], ["O", "4f", 0.3058, 0.5516, 0.1276]], "relaxed_in": "r²SCAN", "before_relaxation": {"source": "a guess, made by putting other elements into another crystal's structure, and relaxing or resizing it with learned potentials", "space_group": "P2_1/m", "cell": {"a": 6.806, "b": 6.801, "c": 9.403, "beta": 91.35}, "sites": [["As", "2a", 0, 0, 0], ["As", "2b", 0.5, 0, 0], ["As", "2c", 0, 0, 0.5], ["As", "2e", 0.2243, 0.25, 0.2784], ["As", "2e", 0.2518, 0.25, 0.7435], ["As", "2e", 0.7347, 0.25, 0.7461], ["O", "2e", 0.0133, 0.25, 0.4188], ["O", "2e", 0.0478, 0.25, 0.1377], ["O", "2e", 0.4944, 0.25, 0.6766], ["O", "2e", 0.5057, 0.25, 0.0713], ["O", "2e", 0.9906, 0.25, 0.832], ["O", "4f", 0.1886, 0.0534, 0.6254], ["O", "4f", 0.1933, 0.5517, 0.3713], ["O", "4f", 0.2904, 0.0561, 0.8802], ["O", "4f", 0.3053, 0.5525, 0.1267]]}}, "values": {"formation_energy_eV_per_atom": -1.061, "energy_above_hull_meV_per_atom": 166, "cohesive_energy_eV_per_atom": 3.91, "band_gap_eV": 1.81, "gap_is_direct": false, "least_direct_gap_eV": 1.87, "density_g_per_cm3": 5.06, "volume_Å3_per_atom": 11.36, "magnetic_order": "none", "dimensions_of_bonding": 3, "is_polar": false, "nearest_neighbours_Å": {"As–O": 1.74}, "neighbours": {"As1": "8 O at 2.15 to 2.39 Å", "As2, As3, As5 and As6": "6 O at 1.74 to 1.96 Å [AsO₆ octahedron, uneven bonds, angles 80 to 99°]", "As4": "4 O (1 at 1.77, 1 at 1.98 and 2 at 2.25 Å, the nearest two 90° apart)", "O1": "3 As (2 at 1.86 and 1 at 1.98 Å)", "O2": "3 As (1 at 1.77 and 2 at 2.15 Å)", "O3, O4 and O6": "2 As at 1.74 to 1.82 Å (136 to 137° apart)", "O5": "4 As (1 at 1.90, 1 at 1.96 and 2 at 2.32 Å, the nearest two 129° apart)", "O7": "3 As (1 at 1.81, 1 at 1.84 and 1 at 2.25 Å, the nearest two 138° apart)", "O8 and O9": "3 As (2 at 1.83 to 1.86 and 1 at 2.30 to 2.39 Å, the nearest two 132 to 134° apart)"}, "lowest_mixture_of_other_formulas": [{"formula": "AsO2", "space_group": "Pnma", "share_of_atoms": 0.632, "formation_energy_eV_per_atom": -1.238, "structure_is_from": "the Materials Project"}, {"formula": "As2O5", "space_group": "P2_12_12_1", "share_of_atoms": 0.368, "formation_energy_eV_per_atom": -1.209, "structure_is_from": "the Materials Project"}], "energy_above_that_mixture_meV_per_atom": 166}, "notes_on_the_results": {"notes": ["Through its 4 to 8 O, each As shares edges with 2 to 8 As, and corners with 2 to 8 As.", "The formation energy is relative to black As (not its usual form) and O₂ molecules.", "The relaxed crystal is itself among the listed phases, one built by analogy with a form of Sb₆O₁₃.", "No moments survive from a start with parallel spins.", "The band gap is indirect, from a point near k = (0.17, 0.3, −0.17) to Γ. The least direct gap lies at Γ. Here k is in the reciprocal axes of the conventional cell."]}, "run_times": {"relaxation_and_ground_state": ["The learned potential PET-MAD, first guess at the structure, which DFT may not use (38 atoms): 16 s on 4 vCPUs (AMD EPYC).", "r²SCAN single point, 2 runs (38 atoms): 16 s (24 k-points, spin-polarised) and 27 s (96 k-points) on 16 vCPUs (Intel Xeon).", "r²SCAN relaxation (38 atoms, 24 k-points, 7 steps): 14 s on 16 vCPUs (Intel Xeon).", "r²SCAN single point with band energies, 2 runs (38 atoms, 24 k-points): 18 s (bands at 15 k-points) and 19 s (bands at 65 k-points) on 16 vCPUs.", "Together these used 26 vCPU-minutes."]}}